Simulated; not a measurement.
{"formula": "Li2Cu2PoO6", "space_group": "C2/m", "property": "refractive index and optical absorption", "method": {"name": "r²SCAN by independent particles, moved to HSE06's gap, without excitons, local fields, phonons or spin–orbit coupling", "program": "dft", "known_error": "We have no test on magnets, and in our tests on 54 other crystals with direct gaps over 1.2 eV, it missed the refractive index measured below the gap by 3% on average."}, "notes": ["The onsets share the error of HSE06's gap. In our tests on nine magnetic oxides of copper, HSE06's gap was always wider than the measured one, by 1.4 eV on average.", "The remaining notes are on the crystal's structure and ground state.", "Nearly all the compounds of Po from which the hull is built are copies of like elements' compounds, so a missing competing phase is likelier than usual.", "r²SCAN can choose the wrong magnetic order, or give one to a crystal that really has none."], "caution": "Some of these results are doubtful; see the notes after them.", "values": {"refractive_index_at_long_wavelengths": 2.15, "electronic_permittivity": 4.63, "refractive_index_at_589_nm": 2.32, "refractive_index_at_589_nm_by_polarisation": {"nearly perpendicular to the ab plane": 2.1, "at 8° from a": 2.21, "along b": 2.61}, "birefringence_at_long_wavelengths": 0.386, "birefringence_at_589_nm": 0.507, "abbe_number": null, "onset_of_direct_absorption_at_1_per_μm_eV": 2.42, "onset_above_band_gap_eV": 0.16, "onset_of_direct_absorption_at_10_per_μm_eV": 3.08, "direct_absorption_at_589_nm_per_μm": 0, "efficiency_of_an_ideal_solar_cell_0.5_μm_thick_by_direct_absorption_percent": 12.9}, "structure": {"cell": {"a": 5.824, "b": 8.816, "c": 5.457, "beta": 115.09}, "sites": [["Li", "4g", 0, 0.2133, 0], ["Cu", "4h", 0, 0.3379, 0.5], ["Po", "2c", 0, 0, 0.5], ["O", "4i", 0.2561, 0, 0.3229], ["O", "8j", 0.1868, 0.1775, 0.7487]], "relaxed_in": "r²SCAN", "starting_structure": "a guess, made by putting other elements into another crystal's structure, with its cell estimated from like compounds, by learned potentials and a fit to DFT's volumes"}, "ground_state": {"method": "r²SCAN", "program": "dft", "energy_above_hull_meV_per_atom": 86, "magnetic_order": "antiferromagnetic"}, "notes_on_the_results": {"notes": ["Every transition is moved up by 1.36 eV, which makes the least direct gap 2.29 eV, as in HSE06. The band gap in HSE06 is 2.25 eV, and without phonons nothing is absorbed between the two.", "The transition across r²SCAN's least direct gap is forbidden or nearly so: its Kane energy 2|p|²/m is under 0.01 eV. The first transition at that point whose mean Kane energy is 1 eV or more lies 2.35 eV higher.", "Some polarisation reaches 1 per μm at 2.38 eV, and at 2.70 eV all of them do, a spread of 0.32 eV. The first polarisation lies at 17° from c and the last at 57° from c, 72° apart.", "Up to 9 eV, the mean ε₂, smoothed by 0.1 eV, has peaks of 2.7 at 3.2 eV, 4.0 at 4.7 eV and 4.1 at 5.6 eV.", "The mean index rises by 0.2210 from 656 to 486 nm, for an Abbe number of 6.0, which doesn't count, since the crystal absorbs at or near those wavelengths.", "Sunlight (AM1.5G) offers 9.7 mA/cm² above the band gap of 2.25 eV, of which a film 500 nm thick on a mirror, with no reflection at its front, absorbs 7.2. With only the radiative loss of a perfect absorber with that gap, a film's efficiency would be 12.9%. That is as uncertain as the absorption near the edge.", "The shift exceeds the gap that it corrects, so the strength of the absorption near the edge is uncertain. Where that absorption is strong, the index is uncertain too, even at long wavelengths. In a magnet one shift for all transitions is crude, and those within an ion's own shell, which colour many such crystals, are missing. If p, d or f levels of Po form a band edge, spin–orbit coupling mixes them, which can brighten a weak or forbidden transition, though not one that parity forbids, and can shrink the spread between polarisations.", "The remaining notes are on the crystal's structure and ground state.", "Without a U, the gap in r²SCAN of a compound with moments on an open d shell can be several times too narrow."]}, "run_times": {"this_property": ["HSE06 single point with band energies (22 atoms, 32 k-points, bands at 3 k-points, spin-polarised): 2.0 min on 16 vCPUs (Intel Xeon).", "r²SCAN single point with independent-particle optics, 2 runs (22 atoms, 192 k-points, spin-polarised): 2.5 min (1 k-point for the optics, 28 empty bands) and 33 min (59 empty bands, k·p interpolation between the k-points) on 16 vCPUs (Intel Xeon).", "Together these used 9.9 vCPU-hours."]}}